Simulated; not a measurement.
{"formula": "PbZrF6", "space_group": "Cmme", "property": "lattice thermal conductivity", "of": {"temperature_K": 300}, "method": {"name": "harmonic phonons by finite displacements in r²SCAN", "program": "Our DFT code for the forces and phonopy 4.13 for the interpolation, with our own scripts for the force constants and sums", "known_error": "In our tests of r²SCAN, 11 of 136 crystals with a measured structure had an imaginary mode, and in 7 crystals whose lowest mode was at 20i to 73i cm⁻¹, VASP's lay within 9 cm⁻¹ of it."}, "notes": ["The vibrations are calculated without spin–orbit coupling, which can shift them with such heavy atoms.", "The remaining notes are on the crystal's structure and ground state.", "The gap of a halide in r²SCAN is typically 25 to 35% too narrow, by our tests.", "With spin–orbit coupling a gap in r²SCAN is usually too narrow, so it needn't be nearer the real one than the gap without."], "caution": "Some of these results are doubtful; see the notes after them.", "values": {"conductivity_W_per_m_K": null}, "structure": {"cell": {"a": 7.542, "b": 11.221, "c": 5.334}, "sites": [["Pb", "4g", 0, 0.25, 0.4686], ["Zr", "4a", 0.25, 0, 0], ["F", "8m", 0, 0.0701, 0.1616], ["F", "16o", 0.1871, 0.1281, 0.7441]], "relaxed_in": "r²SCAN", "starting_structure": "a calculated one from the Materials Project"}, "ground_state": {"method": "r²SCAN", "program": "our DFT code", "energy_above_hull_meV_per_atom": 0, "magnetic_order": "none"}, "notes_on_the_results": {"notes": ["No conductivity was calculated, since the Boltzmann equation needs every phonon to be real.", "There are imaginary modes at 1 of the 6 wavevectors that were calculated. The lowest calculated mode is 28i cm⁻¹ at Γ. It has 100% of its kinetic energy on F. F moves furthest. So the crystal would distort at 0 K, unless zero-point motion prevents it. Heat can make such a structure stable, which harmonic phonons can't show."]}, "run_times": {"this_property": ["Our DFT code, r²SCAN single point, 46 runs: from 7 s (16 atoms, 64 k-points) to 96 s (32 atoms, 32 k-points) on 4 vCPUs, summing to 28 min.", "Our DFT code, r²SCAN single point, 14 runs (32 atoms, 32 k-points): 12 to 26 s each on 16 vCPUs (AMD EPYC), summing to 3.6 min.", "Our DFT code, r²SCAN DFPT permittivity and Born charges with their ground state (16 atoms, 54 k-points, further k-points of its own for the field's response): 12 s on 16 vCPUs (AMD EPYC).", "phonopy, phonon spectrum and thermal properties from given force constants (16 atoms): 4 s on 4 vCPUs (AMD EPYC).", "phonopy, phonon density of states from given force constants (16 atoms): 3 s on 4 vCPUs (AMD EPYC).", "Together these used 2.9 vCPU-hours."]}}